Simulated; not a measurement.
{"formula": "InGa7As8", "space_group": "F-43m", "property": "point defect", "of": {"defect": "Ga on In's site"}, "method": {"name": "DD-RSH-CAM supercell at one k-point, with the atoms held where r²SCAN left them after a search in PBEsol, and corrected for its size", "program": "VASP 6.6.1, with our DFT code for the band gap and the permittivities, and pydefect 0.10.1 for the correction", "known_error": "This sort of defect wasn't checked systematically, but donors' levels deeper than 0.1 eV were 0.4 eV from measured ones on average, and anion vacancies' 0.2 eV."}, "notes": ["Charges from +2 to −2 were calculated, in a supercell of 64 atoms whose images lie 11.4 Å apart. There, at one mean-value k-point, away from Γ, VASP relaxed twelve defect structures with PBEsol, and then, with r²SCAN, the best at each charge that the defect held. A relaxation stops, often at its first step in the second functional, once it is predicted to gain under 4 meV more in the first or 8 meV in the second, and that gain is counted. One that runs out of steps may have up to 50 meV left. The size correction (after Kumagai and Oba) uses a static permittivity of 14.1.", "An electron that might trap itself beside it wasn't sought. Only the nearest neighbours are listed, so longer bonds may be left out."], "structure": {"cell": {"a": 11.448}, "sites": [["In", "4a", 0, 0, 0], ["Ga", "4b", 0.5, 0.5, 0.5], ["Ga", "24g", 0.0001, 0.25, 0.25], ["As", "16e", 0.1298, 0.1298, 0.1298], ["As", "16e", 0.625, 0.625, 0.625]], "relaxed_in": "r²SCAN", "starting_structure": "an ordered model of a disordered alloy, made by putting other elements into a structure from the Materials Project or the Crystallography Open Database and relaxing it with the learned potential PET-OMat"}, "values": {"host_band_gap_eV": 1.19, "stable_charges": [0], "transition_levels": []}, "ground_state": {"method": "r²SCAN", "program": "our DFT code", "energy_above_hull_meV_per_atom": 14, "magnetic_order": "none"}, "notes_on_the_results": {"notes": ["VASP then ran DD-RSH-CAM on one of the defect's structures and on the perfect cell, with the atoms held. Those are the states that were stable in r²SCAN or might become so, and the hybrid hasn't tested any other charge. The valence-band top is the perfect cell's highest level, moved by r²SCAN's step from its k-point to the true top, and the gap of 1.2 eV is DD-RSH-CAM's by our DFT code. DD-RSH-CAM's share of exact exchange falls from 100% at short range to 8% at long range, which is the inverse of the crystal's electronic permittivity, and is half way between at 0.4 Å.", "The defect is neutral at every Fermi level, with no level found in the gap. No positive state was found to be stable in the gap. No negative state was found to be stable in the gap.", "Counting from the valence-band top, the study from r²SCAN's energies, in HSE06's gap of 1.1 eV, has no level in the gap.", "At a charge of 0, it has 4 As at 2.44 Å, where In had 4 As at 2.57 Å.", "The remaining notes are on the crystal's structure and ground state.", "At its size, the gap in r²SCAN is typically 20 to 40% too narrow, by our tests, and can be under half the real one."]}, "run_times": {"this_property": ["Our DFT code, r²SCAN DFPT permittivity and Born charges with their ground state (16 atoms, 5×5×5 k-mesh, 5×5×5 k-mesh for the density and further k-points of its own for the field's response): 60 s on 16 vCPUs (AMD EPYC).", "Our DFT code, RPA@r²SCAN dielectric matrix at one q-point with its ground state (16 atoms, 1 k-point, 1,565 empty bands, 150 eV screening cutoff): 25 s on 16 vCPUs (AMD EPYC).", "Our DFT code, DD-RSH-CAM single point (16 atoms, 4×4×4 k-mesh): 1.9 min on 16 vCPUs (AMD EPYC).", "Our DFT code, r²SCAN single point (16 atoms, 3×3×3 k-mesh): 6 s on 4 vCPUs (AMD EPYC).", "Our DFT code, HSE06 single point (16 atoms, 4×4×4 k-mesh): 68 s on 16 vCPUs (AMD EPYC).", "Our DFT code, r²SCAN single point with band energies (16 atoms, 4×4×4 k-mesh, bands at 4 k-points): 10 s on 4 vCPUs (AMD EPYC).", "Our DFT code, r²SCAN DFPT Γ-point phonons, permittivity and Born charges with their ground state (16 atoms, 5×5×5 k-mesh, 5×5×5 k-mesh for the density and further k-points of its own for the field's response): 1.9 min on 16 vCPUs (AMD EPYC).", "pydefect, finite-size charge corrections, 11 runs: 2 to 4 s each on 4 vCPUs (AMD EPYC), summing to 32 s.", "Its runs, timed or not, include those on the perfect crystal, and the semilocal search for the defect's structures."]}}